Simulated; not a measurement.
{"formula": "CsAg3F6", "space_group": "P1", "property": "relaxed structure and formation energy", "method": {"name": "r²SCAN", "program": "dft", "known_error": "On oxides and halides in our tests, it missed measured formation enthalpies by 0.07 eV per atom and volumes by 1% on average. Its competing phases and elements may have used any of our builds. Put on one zero, their energies agreed within 0.13 meV per atom in nine of ten, but about one magnetic run in fifty ended in another state."}, "notes": ["A learned potential took the relaxation's first steps, and DFT finished it. No distortion of lower symmetry was looked for, except any that an order of spins or orbitals brings, so the crystal may be unstable against one.", "The hull is built from a list of measured and predicted phases of these elements, in the same method. Most of those were relaxed by a learned potential and then loosely by DFT, which in a few left the potential's cell as it was.", "In our tests the cohesive energies of 22 transition metals missed by 0.4 eV per atom on average, and a compound carries its elements' errors in proportion.", "A label such as Ag1 counts that element's sites, in the structure's order.", "The formation energy is relative to bcc Cs, fcc Ag and F₂ molecules.", "Our list of phases has no other structure of this formula, so none was compared.", "Its gap is called direct or indirect in the zone of the magnetic cell, which is twice as large as the crystal's primitive cell and folds its bands.", "r²SCAN can choose the wrong magnetic order, or give one to a crystal that really has none."], "caution": "Some of these results are doubtful; see the notes after them.", "values": {"formation_energy_eV_per_atom": -1.636, "energy_above_hull_meV_per_atom": 40, "cohesive_energy_eV_per_atom": 3.09, "band_gap_eV": 0.43, "gap_is_direct": false, "least_direct_gap_eV": 0.46, "density_g_per_cm3": 5.58, "volume_Å3_per_atom": 16.98, "magnetic_order": "antiferromagnetic", "kind_of_order_is_decided_in_this_method": true, "net_moment_μB_per_formula_unit": 0.0, "dimensions_of_bonding": 3, "is_polar": true, "nearest_neighbours_Å": {"Ag–F": 2.08, "Cs–F": 2.92}, "neighbours": {"Cs": "12 F at 2.92 to 3.42 Å [distorted CsF₁₂ cuboctahedron]", "Ag1 and Ag3": "6 F (4 at 2.08 to 2.16 and 2 at 2.44 to 2.54 Å) [AgF₆ octahedron, uneven bonds, angles 81 to 101°]", "Ag2": "6 F at 2.35 to 2.77 Å", "F1 and F4": "3 Ag (2 at 2.10 to 2.16 and 1 at 2.73 to 2.77 Å, the nearest two 178 to 179° apart) and 2 Cs at 3.08 to 3.22 Å", "F2": "3 Ag (1 at 2.09, 1 at 2.36 and 1 at 2.54 Å) and 2 Cs at 3.00 and 3.35 Å", "F3 and F6": "3 Ag (1 at 2.08 to 2.11 and 2 at 2.44 to 2.57 Å) and 2 Cs at 2.92 to 3.22 Å", "F5": "3 Ag (1 at 2.10, 1 at 2.35 and 1 at 2.46 Å) and 2 Cs at 3.01 and 3.42 Å"}, "shortest_distances_of_other_pairs_Å": {"Ag–Ag": 3.31, "Cs–Ag": 3.75}, "lowest_mixture_of_other_formulas": [{"formula": "CsAgF3", "space_group": "I4/mcm", "share_of_atoms": 0.5, "formation_energy_eV_per_atom": -2.085, "structure_is_from": "the Materials Project"}, {"formula": "Ag3F4", "space_group": "I-42d", "share_of_atoms": 0.35, "formation_energy_eV_per_atom": -1.241, "structure_is_by_analogy": true}, {"formula": "AgF2", "space_group": "Pbca", "share_of_atoms": 0.15, "formation_energy_eV_per_atom": -1.328, "structure_is_from": "the Materials Project"}], "energy_above_that_mixture_meV_per_atom": 40}, "structure": {"cell": {"a": 6.105, "b": 6.075, "c": 6.207, "alpha": 118.62, "beta": 92.45, "gamma": 116.98}, "sites": [["Cs", "1a", 0, 0, 0], ["Ag", "1a", 0.2711, 0.5151, 0.7612], ["Ag", "1a", 0.4017, 0.8749, 0.406], ["Ag", "1a", 0.7601, 0.5172, 0.2626], ["F", "1a", 0.0196, 0.5224, 0.5135], ["F", "1a", 0.1283, 0.0618, 0.5049], ["F", "1a", 0.4685, 0.9725, 0.0612], ["F", "1a", 0.5127, 0.5109, 0.0111], ["F", "1a", 0.5481, 0.6279, 0.5068], ["F", "1a", 0.9784, 0.4763, 0.0144]], "relaxed_in": "r²SCAN", "before_relaxation": {"source": "a calculated one from the Alexandria database", "space_group": "P1", "cell": {"a": 6.181, "b": 6.22, "c": 6.276, "alpha": 118.9, "beta": 90.95, "gamma": 116.85}, "sites": [["Cs", "1a", 0, 0, 0], ["Ag", "1a", 0.2733, 0.5197, 0.7626], ["Ag", "1a", 0.3967, 0.8687, 0.4024], ["Ag", "1a", 0.7615, 0.5181, 0.2619], ["F", "1a", 0.0166, 0.5252, 0.5082], ["F", "1a", 0.1384, 0.0699, 0.5082], ["F", "1a", 0.4675, 0.9738, 0.0618], ["F", "1a", 0.5202, 0.52, 0.0211], ["F", "1a", 0.5502, 0.6306, 0.5153], ["F", "1a", 0.9816, 0.471, 0.0067]]}}, "notes_on_the_results": {"notes": ["Through their 6 F, Ag1 and Ag3 each share a face with 1 Ag, an edge with 1 Ag, and corners with 7 Ag (Ag–F–Ag 110 to 179°). Through its 6 F, Ag2 shares faces with 2 Ag, edges with 2 Ag, and corners with 2 Ag (Ag–F–Ag 110 to 123°). That count leaves out Cs.", "The relaxed crystal is itself among the listed phases, one from Alexandria.", "Against the structure on which the magnetic orders were first compared, the lowest one's relaxation strains the crystal by up to 2.6% and shifts atoms by up to 0.08 Å.", "Without a U, the gap in r²SCAN of a compound with moments on an open d shell can be several times too narrow."]}, "run_times": {"relaxation_and_ground_state": ["The learned potential PET-MAD, first guess at the structure, which DFT may not use (10 atoms): 16 s on 4 vCPUs (AMD EPYC).", "r²SCAN single point, 2 runs (10 atoms, spin-polarised): 2.5 min (60 k-points) and 8.0 min (4×4×4 k-mesh) on 4 vCPUs (Intel Xeon).", "r²SCAN single point (20 atoms, 72 k-points, spin-polarised, light settings): 90 s on 16 vCPUs (AMD EPYC).", "r²SCAN relaxation, 5 runs: from 19 s (20 atoms, 60 k-points, spin-polarised, 7 steps) to 1.8 min (10 atoms, 6×6×6 k-mesh, spin-polarised, 2 steps) on 16 vCPUs, summing to 4.5 min.", "r²SCAN single point, 10 runs: from 8 s (10 atoms, 5×5×5 k-mesh, spin-polarised, light settings) to 2.7 min (20 atoms, 256 k-points, spin-polarised) on 16 vCPUs, summing to 5.3 min.", "r²SCAN single point, 5 runs (10 atoms): from 19 s (5×5×5 k-mesh, light settings) to 44 s (4×4×4 k-mesh, spin-polarised) on 4 vCPUs (Intel Xeon), summing to 2.6 min.", "r²SCAN single point with band energies, 3 runs (20 atoms, 256 k-points, spin-polarised): from 2.0 min (bands at 226 k-points) to 5.0 min (bands at 67 k-points) on 16 vCPUs, summing to 9.2 min.", "Together these used 6.4 vCPU-hours."]}}